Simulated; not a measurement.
{"formula": "Ca2VO3(AsO4)", "space_group": "Cm", "property": "large polarons", "method": {"name": "r²SCAN, by Fröhlich's model and Feynman's solution of it, from the band masses, the Born charges and the vibrations at Γ", "program": "dft", "known_error": "In our tests on six simple semiconductors and halides, the electrons' coupling lay within 20% of the value that follows from measurements in five (listed by Devreese, arXiv:cond-mat/0004497) and was half of it in CuCl (whose measured phonon we took from memory), and holes, edges of d or f bands and compounds of Pb, Bi or Po weren't tested."}, "notes": ["Spin–orbit coupling is left out. Where an edge is made of the levels of As, other than s levels, it can change that carrier's mass severalfold, and the other values change with the mass.", "Masses are in electron masses, at the polar phonons' energy from each band edge, and α is the Fröhlich coupling. The model leaves out short-range forces, which can trap a carrier whatever its α.", "Here k is in the reciprocal vectors of the cell that is given.", "The remaining notes are on the crystal's structure and ground state.", "In our tests on thirteen oxides of pentavalent V, the gap in r²SCAN was from 13% narrower than the measured one to 30% wider, and more often wider."], "caution": "Some of these results are doubtful; see the notes after them.", "structure": {"cell": {"a": 7.16, "b": 9.282, "c": 4.926, "beta": 101.98}, "sites": [["Ca", "4b", 0, 0.1941, 0], ["V", "2a", 0.281, 0, 0.5876], ["As", "2a", 0.731, 0, 0.408], ["O", "2a", 0.1169, 0, 0.2874], ["O", "2a", 0.5083, 0, 0.4936], ["O", "2a", 0.8846, 0, 0.713], ["O", "4b", 0.2392, 0.3496, 0.2229], ["O", "4b", 0.2633, 0.1491, 0.777]], "relaxed_in": "r²SCAN", "starting_structure": "a calculated one from the Open Quantum Materials Database"}, "values": {"electron_frohlich_coupling": null, "electron_polaron_binding_meV": null, "electron_polaron_mass_m_e": null, "hole_frohlich_coupling": 5.52, "hole_polaron_binding_meV": null, "hole_polaron_mass_m_e": null, "mean_longitudinal_polar_phonon_meV": 63}, "ground_state": {"method": "r²SCAN", "program": "dft", "energy_above_hull_meV_per_atom": 0, "magnetic_order": "none"}, "notes_on_the_results": {"notes": ["ε∞ is 3.16 and ε₀ is 8.28, and 1/ε∞ − 1/ε₀, as a mean over directions, is 0.195. The longitudinal polar modes that screen most lie between 31 and 121 meV. One mean stands for them only roughly.", "Electrons, at a point near k = (0.25, 0, −0.12): the conductivity mass is 7.5, and α uses ⟨√m⟩² = 8.3. Summed over the polar modes, α is 8.72, and with a mean phonon of 63 meV the length √(ħ/2mω) is 2.7 Å. The polaron is bound by 691 meV, and its mass is 630. By direction and band, the masses run from about 5.0 to 15 or more, so one mass stands for them only roughly. The polaron's binding and mass are unsure, since so strongly coupled a carrier may well trap itself and hop, which a large polaron's model doesn't describe. None of these numbers for the electrons counts as a value, since in r²SCAN another valley at the zone-boundary point k = (0, 1, 0.5), or a flat stretch of the band, lies within 0.05 eV of their edge, and the model leaves that out.", "Holes, at the zone-boundary point k = (0, 0, 0.5): the conductivity mass is 3.1, and α uses ⟨√m⟩² = 3.4. Summed over the polar modes, α is 5.52, and with a mean phonon of 63 meV the length √(ħ/2mω) is 4.2 Å. The polaron is bound by 386 meV, and its mass is 25. With the band's anisotropy, the coupling is taken to add to the polaron's mass as α = 6.26 would in a round band. By direction and band, the masses run from about 2.0 to 8.2 or more, so one mass stands for them only roughly. The polaron's binding and mass count as no value, since so strongly coupled a carrier may well trap itself and hop, which a large polaron's model doesn't describe. Another valley at a point near k = (0, 0.25, 0), 0.09 eV further from the gap, is left out."]}, "run_times": {"this_property": ["r²SCAN DFPT Γ-point phonons, permittivity and Born charges with their ground state (11 atoms, 60 k-points, further k-points of its own for the field's response): 29 s on 16 vCPUs (AMD EPYC).", "r²SCAN single point with band energies (11 atoms, 60 k-points, bands at 197 k-points): 16 s on 16 vCPUs (AMD EPYC).", "r²SCAN single point with band energies, 8 runs (11 atoms, 60 k-points): from 10 s (bands at 1 k-point) to 25 s (bands at 105 k-points) on 4 vCPUs (AMD EPYC), summing to 1.9 min.", "Together these used 19 vCPU-minutes."]}}